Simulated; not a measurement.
{"formula": "CuMn2O5", "space_group": "Cc", "property": "band gap", "method": {"name": "HSE06, without phonons or spin–orbit coupling", "program": "dft", "known_error": "In our tests on 44 magnetic insulators of 3d metals, HSE06 missed the measured gap, mostly an edge of absorption, by 0.7 eV on average, and was usually too wide."}, "notes": ["The least direct gap is taken within one spin.", "HSE06's band edges were sought on its k-mesh, at points where the ground state's bands lie at or near their edges, and where its own levels pointed to a narrower gap. So a place that symmetry doesn't fix is usually taken from those bands, and is only rough.", "HSE06 can hold up moments and open a false gap in a compound that is really a metal, as many with one d electron or a mixed valence are.", "Coordinates of k are in the reciprocal axes of the conventional cell.", "The remaining notes are on the crystal's structure and ground state.", "r²SCAN binds monovalent Cu in oxides too weakly against divalent Cu and the metal, by about 0.1 eV for each Cu atom in our test against measurement. So it makes Cu₂O unstable against CuO and Cu, though the real one is stable.", "r²SCAN+U can choose the wrong magnetic order, or give one to a crystal that really has none."], "caution": "The crystal's structure or ground state is in some doubt; see the notes after the results.", "values": {"band_gap_eV": 1.47, "gap_type": "indirect", "valence_top_at": "Γ", "conduction_bottom_at": "near k = (0, 0.52, 0.01)", "least_direct_gap_eV": 1.68, "least_direct_gap_at": "near k = (0, 0.26, 0.01)", "sizes_of_the_largest_moments_within_atomic_spheres_μB": {"Mn": 2.67, "Cu": 0.75, "O": 0.13}}, "structure": {"cell": {"a": 9.873, "b": 4.883, "c": 6.855, "beta": 110.97}, "sites": [["Cu", "4a", 0, 0.0179, 0], ["Mn", "4a", 0.142, 0.4948, 0.7335], ["Mn", "4a", 0.2672, 0.0065, 0.9556], ["O", "4a", 0.0748, 0.1609, 0.7966], ["O", "4a", 0.1451, 0.3125, 0.482], ["O", "4a", 0.2456, 0.1769, 0.2012], ["O", "4a", 0.3215, 0.3307, 0.8788], ["O", "4a", 0.453, 0.1407, 0.5893]], "relaxed_in": "r²SCAN+U (U = 1.7 eV on Mn)", "starting_structure": "a calculated one from the Open Quantum Materials Database"}, "ground_state": {"method": "r²SCAN+U", "program": "dft", "energy_above_hull_meV_per_atom": 57, "band_gap_eV": 0.0, "magnetic_order": "ferrimagnetic", "kind_of_order_is_decided_in_this_method": false}, "notes_on_the_results": {"notes": ["Both edges belong to the majority spin.", "The structure was relaxed as a metal's, since r²SCAN+U leaves it no gap.", "The remaining notes are on the crystal's structure and ground state.", "The crystal's relaxation began in space group C2/c with 16 atoms in the primitive cell, and didn't keep that symmetry.", "The magnetic order is undecided, since an order that lay near or below parallel spins in rougher runs has no final run on this structure.", "The crystal comes out as a metal with its U, which suits insulators: a U favours moments, and an order of charges or orbitals that would open a gap can be missed."]}, "run_times": {"this_property": ["HSE06 single point with band energies, 3 runs (16 atoms, 120 k-points, spin-polarised): from 3.0 min (bands at 14 k-points) to 3.2 min (bands at 9 k-points) on 16 vCPUs (AMD EPYC), summing to 9.3 min."]}}